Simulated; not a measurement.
{"formula": "Ba4OF6", "space_group": "P6_3mc", "property": "lattice thermal conductivity", "of": {"temperature_K": 600}, "method": {"name": "the phonons' Boltzmann equation with three-phonon, four-phonon and isotope scattering, and wave-like tunnelling between branches, on forces from r²SCAN", "program": "The DFT code, phono3py 4.13 and FourPhonon 1.3, with our own scripts for the force constants", "known_error": "In our tests near 300 K, some in PBEsol, crystals that were too anharmonic for this method or had imaginary modes came out at 0.3 to 4 times the measured value."}, "notes": ["The crystal is taken as perfectly ordered, and any mixing of its elements on one kind of site, as in a solid solution, would usually lower the conductivity, and greatly if their masses differ widely.", "An element's sites are numbered in the order in which the structure lists them.", "Wavevectors q are in the reciprocal axes of the conventional cell.", "The remaining notes are on the crystal's structure and ground state.", "The gap of a halide in r²SCAN is typically 25 to 35% too narrow, by our tests."], "caution": "Some of these results are doubtful; see the notes after them.", "values": {"conductivity_W_per_m_K": null}, "structure": {"cell": {"a": 8.822, "c": 6.568}, "sites": [["Ba", "2b", "1/3", "2/3", 0], ["Ba", "6c", 0.1836, 0.8164, 0.4858], ["O", "2b", "1/3", "2/3", 0.3734], ["F", "6c", 0.1502, 0.8498, 0.079], ["F", "6c", 0.4677, 0.5323, 0.7436]], "relaxed_in": "r²SCAN", "starting_structure": "a calculated one from the Alexandria database"}, "ground_state": {"method": "r²SCAN", "program": "dft", "energy_above_hull_meV_per_atom": 55, "magnetic_order": "none"}, "notes_on_the_results": {"notes": ["The conductivity isn't settled, since in displacements as large as thermal motion's at 600 K the cubic forces are 30.6% of the harmonic ones, and we trust force constants of the lattice at rest only up to 30%. The fitted force constants give no imaginary phonon.", "Its phonons' widths are on average 24.7% of their frequencies, counting none as over 100%, where we trust this perturbation theory only up to 8%. Without four-phonon scattering, whose calculated rates are unsure once they are so high, the mean width would be 15.3%. The solution itself came to 0.58 W/(m K), as a mean over directions. That and the figures below may be far off, and count as no values. In our tests, crystals that were too anharmonic mostly came out at 0.4 to 0.9 times their measured conductivities, but CuI at 4 times. The force constants were fitted to the forces in 64 randomly displaced supercells, with Born charges found by perturbation theory with r²SCAN.", "By direction, the solution came to 0.55 W/(m K) in the plane of a and b, and 0.65 along c.", "The heat capacity is 2.02 MJ/(m³ K). In displacements as large as classical thermal motion's, the cubic forces are 31% of the harmonic ones. The strongest bonds set that figure, which says little of a loosely held atom. Over all the modes, most of which carry little heat, the phonons' widths are on average 24.7% of their frequencies, and would be 15.3% without four-phonon scattering. Four-phonon collisions make 36% of the scattering of those that carry the heat.", "Half of the heat is carried by phonons below 29 cm⁻¹, and nine tenths below 376, in a spectrum that reaches 462 and whose widest gap runs from 324 to 366. Half is carried by free paths of over 1.1 nm, in modes that hold 1.5% of the heat capacity. Half is carried by phonons that are faster than 1.5 km/s, and half by those that live longer than 0.92 ps. These medians follow whichever modes still carry the heat, so more scattering can raise them.", "By frequency, in steps of 50 cm⁻¹ from zero, the shares of the heat are 62, 17, 4, 2, 1, 1, 1, 4 and 6%, with 1% above 450. By branch, counted from the lowest at each wavevector, the first 6 carry 13, 25, 18, 3, 2 and 3%, and the other 60 together 36%.", "These are the 8 modes with the largest shares of the heat on this mesh of 441 wavevectors, each with its number of equivalent wavevectors, its frequency, speed and lifetime, and their joint share: branch 2 at q = (1/7, 0, 0), ×6, 10 cm⁻¹, 1.6 km/s, 16 ps, 5.9%; branch 3 at q = (1/7, 0, 1/9), ×12, 27 cm⁻¹, 3.0 km/s, 2.3 ps, 5.1%; branch 2 at q = (1/7, 0, 1/9), ×12, 13 cm⁻¹, 1.6 km/s, 8.5 ps, 5.0%; branch 3 at q = (0, 0, 1/9), ×2, 17 cm⁻¹, 3.0 km/s, 9.0 ps, 3.9%; branch 3 at q = (1/7, 0, 0), ×6, 22 cm⁻¹, 3.4 km/s, 2.0 ps, 3.3%; branch 1 at q = (0, 0, 1/9), ×2, 9 cm⁻¹, 1.5 km/s, 19 ps, 2.1%; branch 2 at q = (0, 0, 1/9), ×2, 9 cm⁻¹, 1.5 km/s, 19 ps, 2.1%; branch 1 at q = (1/7, 0, 1/9), ×12, 11 cm⁻¹, 1.4 km/s, 3.8 ps, 1.8%. The modes nearest Γ also stand for the longer waves that the mesh misses, so their shares, and those of the lowest frequencies, depend on the mesh. The four-phonon rates are sampled at random, so the lifetime and share of a mode that is scattered mostly that way can be far off.", "It would be 19% higher without four-phonon scattering, the same with one isotope of each element, and the same by relaxation times, which treat every collision as resisting the flow. Tunnelling between modes gives 72% of it, or 0.42 W/(m K), which is left out of the shares of the heat above. Our own correction for the longest sound waves, which phono3py's mesh samples poorly, gives 3% of the conductivity. In grains of 100 nm, whose walls scatter every phonon, it is 0.57 W/(m K), or 98% as much. That includes 0.42 W/(m K) of tunnelling, which was calculated again with the walls' scattering added to the modes' widths. Of the heat in those grains, tunnelling aside, half is carried below 33 cm⁻¹ and nine tenths below 384, and the lowest three branches carry 54%. With tunnelling, the conductivity within such a grain is 0.54 W/(m K) along a, 0.54 along b and 0.63 along c. Tunnelling isn't calculated again for the mean values without four-phonon scattering and with one isotope of each element, but is held at 0.42 W/(m K).", "By the fitted force constants, the lowest optical mode at Γ is 39 cm⁻¹, moving the atoms mostly perpendicular to c, with 91% of its kinetic energy on Ba (91% on Ba2); and the lowest mode of the waves that double the cell, at L, is 20 cm⁻¹, with 77% of its kinetic energy on Ba (65% on Ba2 and 12% on Ba1) and 23% on F (12% on F1 and 12% on F2). Under 40 cm⁻¹ the fit can be off by tens of cm⁻¹, and can hide a weak instability. A mode can be low because its atoms are heavy, so these shares needn't show which atom is held most loosely.", "At 600 K its phonons are strongly damped. Heat then also shifts their frequencies, which is left out, and can change the value by a third or more.", "A separate calculation of its harmonic spectrum, by frozen waves, found no imaginary mode at its own wavevectors.", "The remaining notes are on the crystal's structure and ground state.", "Another structure of this formula, one from the Materials Project in space group P4_2/nmc, lies 30 meV per atom below the crystal."]}, "run_times": {"this_property": ["Drawing of randomly displaced supercells: 3 s on 4 vCPUs (AMD EPYC).", "r²SCAN single point, 68 runs: from 5 s (66 atoms, 4 k-points) to 41 s (110 atoms, 4 k-points) on 16 vCPUs, summing to 18 min.", "r²SCAN DFPT permittivity and Born charges with their ground state (22 atoms, 36 k-points, further k-points of its own for the field's response): 23 s on 16 vCPUs (Intel Xeon).", "phono3py and FourPhonon, phonon Boltzmann transport with three-phonon scattering and randomly sampled four-phonon processes, after a fit of force constants to given forces (22 atoms, 441 three-phonon q-points): 4.2 min on 16 vCPUs (AMD EPYC).", "Together these used 6.1 vCPU-hours."]}}